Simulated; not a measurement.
{"formula": "Ca4InSi", "space_group": "C2/c", "property": "relaxed structure and formation energy", "method": {"name": "r²SCAN", "program": "dft", "known_error": "On alloys and other crystals with few anions or none in our tests, it missed measured formation enthalpies by 0.05 eV per atom and volumes by 1.5% on average. Its competing phases and elements may have used any of our builds. Put on one zero, their energies agreed within 0.13 meV per atom in nine of ten, but about one magnetic run in fifty ended in another state."}, "notes": ["A learned potential took the relaxation's first steps, and DFT finished it. No distortion of lower symmetry was looked for, except any that an order of spins or orbitals brings, so the crystal may be unstable against one.", "The hull is built from a list of measured and predicted phases of these elements, in the same method. Most of those were relaxed by a learned potential and then loosely by DFT, which in a few left the potential's cell as it was.", "The states at the Fermi level are averaged over about 0.1 eV.", "A label such as Ca1 counts that element's sites, in the structure's order.", "The formation energy is relative to fcc Ca, tetragonal In and diamond Si.", "Our list of phases has no other structure of this formula, so none was compared."], "structure": {"cell": {"a": 9.171, "b": 13.947, "c": 6.175, "beta": 109.82}, "sites": [["Ca", "8f", 0.1147, 0.1708, 0.0573], ["Ca", "8f", 0.2084, 0.4285, 0.3569], ["In", "4e", 0, 0.6339, 0.25], ["Si", "4e", 0, 0.0021, 0.25]], "relaxed_in": "r²SCAN", "before_relaxation": {"source": "a calculated one from the Alexandria database", "space_group": "C2/c", "cell": {"a": 9.226, "b": 14.022, "c": 6.096, "beta": 110.09}, "sites": [["Ca", "8f", 0.1156, 0.1721, 0.0609], ["Ca", "8f", 0.2077, 0.4273, 0.3507], ["In", "4e", 0, 0.6327, 0.25], ["Si", "4e", 0, 0.0022, 0.25]]}}, "values": {"formation_energy_eV_per_atom": -0.452, "energy_above_hull_meV_per_atom": 56, "cohesive_energy_eV_per_atom": 3.02, "band_gap_eV": 0.0, "states_at_fermi_level_per_eV_per_atom": 0.17, "unenhanced_sommerfeld_coefficient_mJ_per_K2_per_mol_of_atoms": 0.39, "density_g_per_cm3": 2.71, "volume_Å3_per_atom": 30.96, "magnetic_order": "none", "dimensions_of_bonding": 3, "is_polar": false, "nearest_neighbours_Å": {"Ca–Si": 2.98, "Ca–In": 3.28}, "neighbours": {"Ca1": "2 Si at 2.98 and 3.03 Å, 2 In at 3.28 and 3.36 Å and 8 Ca at 3.57 to 4.00 Å", "Ca2": "2 Si at 3.10 and 3.14 Å, 3 In (1 at 3.38, 1 at 3.67 and 1 at 3.69 Å) and 8 Ca at 3.60 to 4.00 Å", "In": "10 Ca at 3.28 to 3.69 Å", "Si": "8 Ca at 2.98 to 3.14 Å and 2 Si at 3.09 Å"}, "lowest_mixture_of_other_formulas": [{"formula": "Ca5InSi2", "space_group": "I4/mcm", "share_of_atoms": 0.533, "formation_energy_eV_per_atom": -0.559, "structure_is_by_analogy": true}, {"formula": "Ca8In3", "space_group": "P-1", "share_of_atoms": 0.367, "formation_energy_eV_per_atom": -0.423, "structure_is_from": "the Materials Project"}, {"formula": "Ca2Si", "space_group": "Pnma", "share_of_atoms": 0.1, "formation_energy_eV_per_atom": -0.544, "structure_is_from": "the Materials Project"}], "energy_above_that_mixture_meV_per_atom": 56}, "notes_on_the_results": {"notes": ["No moments survive from a start with parallel spins.", "It has no gap, as the valence and conduction bands overlap, by at least 0.26 eV."]}, "run_times": {"relaxation_and_ground_state": ["The learned potential PET-MAD, first guess at the structure, which DFT may not use (12 atoms): 10 s on 4 vCPUs (AMD EPYC).", "r²SCAN single point, 2 runs (12 atoms): 16 s (96 k-points, light settings) and 33 s (24 k-points, spin-polarised) on 4 vCPUs (AMD EPYC).", "r²SCAN single point, 2 runs (12 atoms): 15 s (288 k-points) and 16 s (96 k-points, spin-polarised, light settings) on 16 vCPUs (AMD EPYC).", "r²SCAN relaxation, 2 runs (12 atoms): 19 s (105 k-points, 4 steps) and 35 s (288 k-points, 7 steps) on 16 vCPUs (AMD EPYC).", "r²SCAN single point with band energies, 3 runs (12 atoms, 144 k-points): from 9 s (bands at 19 k-points) to 20 s (bands at 188 k-points) on 16 vCPUs (AMD EPYC), summing to 44 s.", "Together these used 38 vCPU-minutes."]}}